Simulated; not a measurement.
{"formula": "BaGeB2Se6", "space_group": "P1", "property": "Seebeck coefficient against doping and temperature", "of": {"carriers": "holes"}, "method": {"name": "Boltzmann equation at a constant relaxation time, on HSE06's bands with spin–orbit coupling, as our own script fitted them to its levels and r²SCAN's", "program": "The DFT code and BoltzTraP2 26.3.1", "known_error": "In our only tests with gaps over 1 eV in r²SCAN, on three oxides and TiCoSb, whose gaps reach 2.2 eV, it fell short of all 14 measured coefficients, typically by a third."}, "notes": ["BoltzTraP2 interpolated the bands from 615 k-points that symmetry leaves distinct, and misses further points near the edges by about 1 meV.", "Each mass is that of one parabolic band with as many holes and the same conductivity or Seebeck coefficient.", "The values without an axis are for grains of all orientations side by side. In so low a symmetry the axes are the conductivity's principal ones, which are found anew at each doping and temperature.", "While one sign of carrier conducts, the coefficient depends on how the relaxation time changes with energy, and not on its length. The second set of values has scattering in proportion to the density of states, which in doped crystals missed measurements by more, nearly always falling short, and sometimes had the wrong sign.", "The highest power factor is sought among the dopings of 10¹⁷ to 10²¹ per cm³ that give the coefficient the carriers' own sign, and leave the Fermi level within 0.5 eV of the gap.", "Doping only moves the Fermi level in the static crystal's bands, which is crude at 10²¹ per cm³. Phonon drag and polarons are left out, and whether the crystal can be so doped or so heated isn't calculated.", "The remaining notes are on the crystal's structure and ground state.", "The gap in r²SCAN is typically 20 to 30% too narrow, by our tests."], "structure": {"cell": {"a": 6.151, "b": 6.289, "c": 6.422, "alpha": 102.78, "beta": 98.16, "gamma": 100.88}, "sites": [["Ba", "1a", 0, 0, 0], ["Ge", "1a", 0.4555, 0.2016, 0.5928], ["B", "1a", 0.185, 0.6051, 0.4301], ["B", "1a", 0.6118, 0.4665, 0.1904], ["Se", "1a", 0.1144, 0.3165, 0.5376], ["Se", "1a", 0.3106, 0.565, 0.1492], ["Se", "1a", 0.3901, 0.8558, 0.6922], ["Se", "1a", 0.5648, 0.1526, 0.2479], ["Se", "1a", 0.7351, 0.4302, 0.8992], ["Se", "1a", 0.8817, 0.7108, 0.3939]], "relaxed_in": "r²SCAN", "starting_structure": "a guess, made by putting other elements into another crystal's structure, and relaxing or resizing it with learned potentials"}, "values": {"net_doping_per_cm3": [1e+18, 1e+19, 1e+20, 1e+21], "seebeck_coefficient_microvolt_per_K": {"300 K": [525, 333, 176, 82], "600 K": [678, 480, 290, 128], "900 K": [738, 539, 343, 157]}, "seebeck_coefficient_with_scattering_by_density_of_states_microvolt_per_K": {"300 K": [415, 222, 62, 1], "600 K": [552, 355, 167, 34], "900 K": [633, 435, 240, 75]}, "seebeck_coefficient_by_axis_microvolt_per_K": {"best conducting": {"300 K": [523, 331, 173, 76], "600 K": [670, 472, 282, 118], "900 K": [727, 529, 332, 145]}, "second": {"300 K": [534, 342, 182, 91], "600 K": [690, 492, 303, 142], "900 K": [752, 554, 358, 172]}, "third": {"300 K": [519, 329, 193, 105], "600 K": [708, 511, 322, 157], "900 K": [772, 574, 378, 191]}}, "conductivity_over_relaxation_time_1e18_per_ohm_m_s": {"300 K": [0.035, 0.34, 2.9, 18], "600 K": [0.021, 0.21, 2.0, 14], "900 K": [0.014, 0.14, 1.4, 11]}, "conductivity_over_relaxation_time_by_axis_1e18_per_ohm_m_s": {"best conducting": {"300 K": [0.076, 0.74, 6.3, 37], "600 K": [0.043, 0.43, 4.0, 29], "900 K": [0.029, 0.29, 2.8, 22]}, "second": {"300 K": [0.021, 0.21, 1.9, 12], "600 K": [0.014, 0.14, 1.3, 10], "900 K": [0.01, 0.1, 0.99, 8.5]}, "third": {"300 K": [0.0083, 0.08, 0.65, 5.3], "600 K": [0.0055, 0.055, 0.53, 4.6], "900 K": [0.0045, 0.045, 0.44, 4.0]}}, "fermi_level_below_the_valence_band_top_eV": {"300 K": [-0.09, -0.02, 0.05, 0.16], "600 K": [-0.26, -0.14, -0.02, 0.13], "900 K": [-0.48, -0.3, -0.12, 0.08]}, "conductivity_mass_in_electron_masses": {"300 K": [0.8, 0.82, 0.96, 1.6], "600 K": [1.4, 1.4, 1.4, 1.9], "900 K": [2.0, 2.0, 2.0, 2.5]}, "seebeck_mass_in_electron_masses": {"300 K": [1.3, 1.3, 1.7, 2.9], "600 K": [2.1, 2.1, 2.2, 2.4], "900 K": [2.2, 2.2, 2.2, 2.2]}, "highest_power_factor_over_relaxation_time_1e10_W_per_m_K2_s": {"300 K": 13, "600 K": 25, "900 K": 29}, "doping_at_that_power_factor_per_cm3": {"300 K": 6e+20, "600 K": 6e+20, "900 K": 7e+20}, "seebeck_coefficient_at_that_power_factor_microvolt_per_K": {"300 K": 102, "600 K": 164, "900 K": 184}, "gap_of_these_bands_eV": 2.57}, "ground_state": {"method": "r²SCAN", "program": "dft", "energy_above_hull_meV_per_atom": 0, "magnetic_order": "none"}, "notes_on_the_results": {"notes": ["The bands are r²SCAN's, corrected by a fit to HSE06's own levels at 40 k-points. Near the edges the fit misses a point that is left out of it by about 4 meV, on average.", "The bands have a gap of 2.57 eV, against a gap of 2.06 eV in r²SCAN with spin–orbit coupling.", "Within 0.3 eV of their top, the valence bands have maxima at Γ (one valley), at a point near k = (0.27, 0.23, 0.27) (2 valleys, in one spin–orbit branch, 0.10 eV lower), at a point near k = (0.3, 0.25, 0.23) (2 valleys, in one spin–orbit branch, 0.15 eV lower) and at Γ (one valley, 0.24 eV lower). Here k is in the reciprocal axes of the conventional cell. Valleys with a barrier of under 15 meV between them count as one. Where the coupling parts the spins, a valley that is named for a point may lie beside it."]}, "run_times": {"this_property": ["r²SCAN+SOC single point with band energies, 10 runs (10 atoms, 48 k-points): from 21 s (bands at 10 k-points) to 1.9 min (bands at 91 k-points) on 16 vCPUs, summing to 8.1 min.", "Gaussian-process model of a hybrid's correction to the bands, 3 runs: 3 to 4 s each on 4 vCPUs (AMD EPYC), summing to 10 s.", "HSE06+SOC single point with band energies, 2 runs (10 atoms, 18 k-points, light settings): 1.7 min (bands at 12 k-points) and 2.0 min (bands at 18 k-points) on 16 vCPUs (AMD EPYC).", "BoltzTraP2, band interpolation and Boltzmann transport (10 atoms, 16 bands, 615 irreducible k-points): 11 s on 4 vCPUs (AMD EPYC).", "BoltzTraP2, band interpolation and search for valleys (10 atoms, 16 bands, 615 irreducible k-points): 6 s on 4 vCPUs (AMD EPYC).", "Together these used 3.2 vCPU-hours."]}}